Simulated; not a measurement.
{"formula": "Pt2Te3", "space_group": "R-3m", "property": "dilute substitutional solute", "of": {"solute": "Ir"}, "method": {"name": "r²SCAN+rVV10 supercell, relaxed in a fixed cell and corrected for its strain", "program": "dft", "known_error": "In pure non-magnetic metals, plain r²SCAN missed 22 measured heats of solution by 0.13 eV on average and up to 0.5, 32 changes of volume by 0.6 Å³ and up to 3.8, with transition metals' the worst, and 18 bindings with a vacancy by 0.07 eV and up to 0.2, and all three heats at saturation were 0.3 to 0.7 eV too high; no compound was checked."}, "notes": ["One atom of Ir took the place of one of Pt or Te in a supercell of 70 atoms that repeats every 10.6 Å, and the atoms were relaxed in the fixed cell. Each of five unlike sites was calculated.", "An element's sites are numbered in the order in which the structure lists them.", "The values leave out spin–orbit coupling."], "structure": {"cell": {"a": 4.012, "c": 51.653}, "sites": [["Pt", "6c", 0, 0, 0.0514], ["Pt", "6c", 0, 0, 0.1526], ["Te", "6c", 0, 0, 0.2551], ["Te", "6c", 0, 0, 0.3584], ["Te", "6c", 0, 0, 0.4625]], "relaxed_in": "r²SCAN+rVV10", "starting_structure": "a measured one from the Crystallography Open Database"}, "values": {"replaces": "Pt", "site": ["Pt", "6c", 0, 0, 0.0514], "heat_of_solution_from_its_element_eV": -0.17, "chemical_potential_of_the_replaced_atom_for_that_heat_from_its_element_eV": -0.31, "heat_of_solution_at_saturation_eV": 0.03, "change_of_volume_Å3_per_solute_atom": -2.2}, "ground_state": {"method": "r²SCAN+rVV10", "program": "dft", "energy_above_hull_meV_per_atom": 0, "magnetic_order": "none"}, "notes_on_the_results": {"notes": ["Its heat of solution on Pt1 is −0.17 eV, counted from fcc Ir (space group Fm-3m), so dissolving it gives off heat. That is for the growth of the host that favours the solute most, with a chemical potential, counted from the element at 0 K, of −0.31 eV for Pt, in equilibrium with solid PtTe₂ from the Materials Project. The heat would be 0.50 eV on Pt2, 2.33 eV on Te2, 2.62 eV on Te1 and 2.99 eV on Te3, in the growth that favours each. So those differences needn't be site preferences. The Ir prefers the site of Pt1 to that of Te2 by 2.53 eV where the host is grown poorest in Pt, and the site of Pt1 to that of Te2 by 2.44 eV where it is poorest in Te. At saturation the heat on Pt1 is 0.03 eV, with chemical potentials, counted from the elements at 0 K, of −0.14 eV for Ir and −0.25 eV for Pt, in equilibrium with solid Pt₃Te₄ from the Materials Project and solid Pt₃IrTe₈ (structure by analogy). That heat depends on how stable solid Pt₃IrTe₈ really is, for which only a predicted structure was used. With little or no cost even then, it may dissolve far beyond the dilute limit, or form a compound that isn't listed.", "With the Ir on Pt1, relaxing moves the nearest atoms: 6 Te by 0.04 Å inwards on average. The Ir stays on the site, and as nearest neighbours has 6 Te at 2.65 Å. By the cell's stress and the host's bulk modulus, each atom of Ir would shrink the crystal by 2.2 Å³, or 9% of a mean atom's volume. The Ir has next to no moment.", "On Pt2 the Ir would change the volume by −1.9 Å³, and has 3 Te at 2.55 Å and 3 Pt at 2.75 Å. On Te2 it would change the volume by −13.0 Å³, and has 3 Pt at 2.76 Å and 3 Te at 2.84 to 2.88 Å. On Te1 it would change the volume by −11.4 Å³, and has 3 Te at 2.72 to 3.14 Å and 3 Pt at 2.74 to 2.83 Å. On Te3 it would change the volume by −10.3 Å³, ends 0.67 Å off the site, and has 3 Te at 2.66 Å and 3 Pt at 2.79 Å.", "No site between the atoms was calculated. Each cell was relaxed again after the Ir had been pushed 0.3 Å off its place, so that no symmetry could hold it. That gained no more than 0.02 eV. A lower form may still have been missed. Zero-point motion and the entropy of vibrations are left out."]}, "run_times": {"this_property": ["Choice of a supercell: 2 s on 16 vCPUs (Intel Xeon).", "r²SCAN+rVV10 single point (10 atoms, 756 k-points): 34 s on 16 vCPUs (AMD EPYC).", "r²SCAN+rVV10 single point, 12 runs: from 35 s (10 atoms, 756 k-points) to 7.9 min (70 atoms, 108 k-points) on 16 vCPUs (AMD EPYC), summing to 51 min.", "r²SCAN+rVV10 relaxation in a fixed cell, 15 runs (70 atoms, 12 k-points): from 96 s (4 steps) to 3.5 min (11 steps) on 16 vCPUs (AMD EPYC), summing to 36 min.", "Together these used 23 vCPU-hours.", "Its runs, timed or not, include those on the perfect crystal, but not any shared ones behind its elements' energies and its competing phases."]}}